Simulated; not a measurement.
{"formula": "CuIn8", "space_group": "I4/mmm", "property": "plasma frequency and Fermi velocity", "method": {"name": "r²SCAN", "program": "The DFT code and BoltzTraP2 26.3.1", "known_error": "In our tests on 28 metals, its plasma frequencies missed the measured ones by 13% in the median and were mostly too high, most of all in the magnets Fe and FeSn, at 1.7 and 2.6 times the measured."}, "notes": ["BoltzTraP2 interpolated the bands from 4305 irreducible k-points. The sums over the Fermi surface are at 300 K, without spin–orbit coupling. The plasma frequency is Drude's, unscreened. All electrons are taken to have one mean free path λ, which isn't calculated. Correlations that make electrons heavier are left out."], "values": {"plasma_frequency_eV": 8.29, "rms_fermi_velocity_1e5_m_per_s": 12.9, "resistivity_times_mean_free_path_1e-16_ohm_m2": 9.65, "lowest_plasma_frequency_eV": 8.17, "highest_plasma_frequency_eV": 8.53, "resistivity_times_mean_free_path_along_best_axis_1e-16_ohm_m2": 9.1, "resistivity_times_mean_free_path_along_worst_axis_1e-16_ohm_m2": 9.94}, "structure": {"cell": {"a": 9.79, "c": 4.531}, "sites": [["Cu", "2a", 0, 0, 0], ["In", "8h", 0.3427, 0.3427, 0], ["In", "8i", 0.3229, 0, 0]], "relaxed_in": "r²SCAN", "starting_structure": "a calculated one from the Alexandria database"}, "ground_state": {"method": "r²SCAN", "program": "dft", "energy_above_hull_meV_per_atom": 123, "magnetic_order": "none"}, "notes_on_the_results": {"notes": ["The plasma frequency is 8.17 eV in the ab plane and 8.53 along c, with a root mean square of 8.29. On their own k-mesh, these sums have 0.38 states per eV and atom at the Fermi level.", "The resistivity times λ is 9.94 × 10⁻¹⁶ Ω m² in the ab plane and 9.10 along c, with a harmonic mean of 9.65."]}, "run_times": {"this_property": ["r²SCAN single point with band energies (9 atoms, 192 k-points, bands at 42 k-points): 13 s on 4 vCPUs (AMD EPYC).", "r²SCAN single point with band energies, 12 runs (9 atoms, 192 k-points): from 7 s (bands at 110 k-points) to 75 s (bands at 1,435 k-points) on 16 vCPUs, summing to 4.4 min.", "BoltzTraP2, band interpolation and Boltzmann transport, 5 runs (9 atoms, 8 bands): from 12 s (42 irreducible k-points) to 24 s (1,595 irreducible k-points) on 4 vCPUs (AMD EPYC), summing to 78 s.", "BoltzTraP2, band interpolation and Boltzmann transport (9 atoms, 8 bands, 4,305 irreducible k-points): 90 s on 32 vCPUs (Intel Xeon).", "Together these used 2.1 vCPU-hours."]}}